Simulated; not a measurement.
{"formula": "Sr3BiAs", "space_group": "P2_1/c", "property": "effective masses", "method": {"name": "r²SCAN+rVV10 without spin–orbit coupling or phonons, as the bare bands' conductivity masses, averaged over each edge's carriers at 300 K", "program": "The DFT code and BoltzTraP2 26.3.1", "known_error": "Without spin–orbit coupling, masses in compounds of Tl, Pb, Bi, Po or At can be far off, and in our tests on two lead chalcogenides were about four times the measured ones or more."}, "notes": ["A carrier's mass is the harmonic mean over directions.", "The distance to the next band is the least at one k-point, among the states within 0.1 eV of the edge.", "Spin–orbit coupling on its heavy atoms can change the masses markedly.", "Coordinates of k are in the reciprocal axes of the conventional cell.", "The remaining notes are on the crystal's structure and ground state.", "With spin–orbit coupling a gap in r²SCAN+rVV10 is usually too narrow, so it needn't be nearer the real one than the gap without."], "caution": "Some of these results are doubtful; see the notes after them.", "structure": {"cell": {"a": 9.37, "b": 8.624, "c": 9.005, "beta": 99.28}, "sites": [["Sr", "4e", 0.0515, 0.0045, 0.2193], ["Sr", "4e", 0.2635, 0.1132, 0.5824], ["Sr", "4e", 0.3693, 0.7042, 0.4805], ["Bi", "4e", 0.4118, 0.0652, 0.2637], ["As", "4e", 0.059, 0.7172, 0.012]], "relaxed_in": "r²SCAN+rVV10", "starting_structure": "a calculated one from the Alexandria database"}, "values": {"electron_mass_mₑ": 0.18, "electron_masses_by_direction_mₑ": {"at 15° from [101]": 0.15, "at 13° from [10−1]": 0.17, "along b": 0.21}, "electron_density_of_states_mass_mₑ": 0.17, "effective_density_of_conduction_states_at_300_K_per_cm3": 1.7e+18, "conduction_bottom_at": "Γ", "distance_to_the_next_conduction_band_eV": 0.6, "hole_mass_mₑ": 1.4, "hole_masses_by_direction_mₑ": {"along b": 0.69, "at 3° from the normal to the ab plane": 2.4, "at 3° from a": 4.8}, "hole_density_of_states_mass_mₑ": 2.8, "effective_density_of_valence_states_at_300_K_per_cm3": 1.2e+20, "valence_top_at": "Γ", "distance_to_the_next_valence_band_eV": 0.04}, "ground_state": {"method": "r²SCAN+rVV10", "program": "dft", "energy_above_hull_meV_per_atom": 37, "magnetic_order": "none"}, "notes_on_the_results": {"notes": ["With spin–orbit coupling the valence top is at the zone-boundary point k = (0.5, 0, 0), so the holes' masses may differ from these.", "The remaining notes are on the crystal's structure and ground state.", "The crystal lies 37 meV per atom above another structure of this formula, one built by analogy with a form of Ca₃BiAs, in space group Pmmn.", "Spin–orbit coupling narrows the gap in r²SCAN+rVV10 little, if at all. In our tests on such compounds of Pb, Bi or Po, that gap was typically 20 to 30% narrower than HSE06's, which may itself be too wide."]}, "run_times": {"this_property": ["r²SCAN+rVV10 single point with band energies, 7 runs (20 atoms, 36 k-points): from 14 s (bands at 1 k-point) to 70 s (bands at 320 k-points) on 16 vCPUs (AMD EPYC), summing to 5.1 min.", "BoltzTraP2, band interpolation and Boltzmann transport (20 atoms, 8 bands, 629 irreducible k-points): 18 s on 4 vCPUs (AMD EPYC).", "Together these used 82 vCPU-minutes."]}}